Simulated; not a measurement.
{"formula": "BaErCuSe3", "space_group": "Cmcm", "property": "effective masses", "method": {"name": "r²SCAN+rVV10 without spin–orbit coupling or phonons, as the bare bands' conductivity masses, averaged over each edge's carriers at 300 K", "program": "Our DFT code and BoltzTraP2 26.3.1", "known_error": "We have no test with 4f electrons in the core, and in our tests against HSE06 with spin–orbit coupling, r²SCAN's mean masses were 8% off for the electrons of 12 semiconductors and 13% off for the holes of nine, which were mostly too light."}, "notes": ["A carrier's mass is the harmonic mean over directions.", "The distance to the next band is the least at one k-point, among the states within 0.1 eV of the edge.", "Real 4f levels, which are left out, can lie within the gap, and then take the place of a band edge.", "Coordinates of k are in the reciprocal axes of the conventional cell.", "The remaining notes are on the crystal's structure and ground state.", "Er is calculated as trivalent, with its 4f electrons held in the core, so their moment and levels are left out. Its PAW file is pslibrary's, regenerated with an added f projector that was set by agreement with VASP.", "r²SCAN+rVV10 puts Cu's and Ag's filled d levels too high, so such a compound's gap is typically 0.6 to 1.1 eV too narrow, and can close."], "values": {"electron_mass_mₑ": 0.55, "electron_masses_by_direction_mₑ": {"along a": 0.32, "along b": 0.81, "along c": 0.88}, "electron_density_of_states_mass_mₑ": 0.61, "effective_density_of_conduction_states_at_300_K_per_cm3": 1.2e+19, "conduction_bottom_at": "zone-boundary point k = (0, 1, 0)", "distance_to_the_next_conduction_band_eV": 0.5, "hole_mass_mₑ": 0.7, "hole_masses_by_direction_mₑ": {"along a": 0.37, "along c": 1.1, "along b": 1.4}, "hole_density_of_states_mass_mₑ": 0.77, "effective_density_of_valence_states_at_300_K_per_cm3": 1.7e+19, "valence_top_at": "Γ", "distance_to_the_next_valence_band_eV": 0.03}, "structure": {"cell": {"a": 4.121, "b": 13.897, "c": 10.49}, "sites": [["Ba", "4c", 0, 0.2536, 0.25], ["Er", "4a", 0, 0, 0], ["Cu", "4c", 0, 0.5329, 0.25], ["Se", "4c", 0, 0.9325, 0.25], ["Se", "8f", 0, 0.366, 0.5594]], "relaxed_in": "r²SCAN+rVV10", "starting_structure": "a calculated one from the Open Quantum Materials Database"}, "ground_state": {"method": "r²SCAN+rVV10", "program": "our DFT code", "energy_above_hull_meV_per_atom": 0, "magnetic_order_without_4f_moments": "none"}, "run_times": {"this_property": ["Our DFT code, r²SCAN+rVV10 single point with band energies, 6 runs (12 atoms, 48 k-points): from 11 s (bands at 42 k-points) to 21 s (bands at 320 k-points) on 16 vCPUs (AMD EPYC), summing to 1.7 min.", "BoltzTraP2, band interpolation and Boltzmann transport (12 atoms, 6 bands, 515 irreducible k-points): 13 s on 4 vCPUs (AMD EPYC).", "Together these used 29 vCPU-minutes."]}}